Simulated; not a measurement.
{"formula": "AgCu3O2", "space_group": "R-3m", "property": "doping limits", "method": {"name": "r²SCAN supercells of the charged native defects, at one k-point, corrected for their size, and set against HSE06's band edges", "program": "VASP 6.6.1, with our DFT code for the band edges and the permittivity, and pydefect 0.10.1 for the correction", "known_error": "Where two crystals' limits differed by 0.75 eV or more, the one with the lower value had reached the higher measured carrier density in 26 of 26 p-type pairs, mostly against three oxides, and 36 of 47 n-type ones, and in wide gaps the limits can be too hopeful by 0.7 eV or more."}, "notes": ["The limits are from vacancies of Ag, Cu and O; interstitial Ag, Cu and O; the antisites O on Ag, O on Cu, Ag on O and Cu on O. Net charges are in brackets, with any spin. With its electrons paired, each is taken at its usual charges, or, if it has none, at growing charges of both signs, up to one that is too great for it, and beyond 4 only as far as its ions' full charges lead. Unpaired electrons are tried where one of those states has a level for them. A listed state needn't be the defect's stable one anywhere in the gap, and at a high charge may include carriers that the host traps beside it. The supercell has 54 atoms, and its images lie 9.8 Å apart. There, at one mean-value k-point, away from Γ, VASP relaxed 48 defect structures with PBEsol, and then, with r²SCAN, each defect's best at each charge that it held. A relaxation stops, often at its first step in the second functional, once it is predicted to gain under 4 meV more in the first or 8 meV in the second, and that gain is counted. One that runs out of steps may have up to 50 meV left. The size correction (after Kumagai and Oba) uses a static permittivity of 7.6 to 10.5 by axis.", "A limit is the Fermi level at which the first of these native defects costs nothing, and says nothing of whether a dopant dissolves or is shallow.", "The remaining notes are on the crystal's structure and ground state.", "r²SCAN binds monovalent Cu in oxides too weakly against divalent Cu and the metal, by about 0.1 eV for each Cu atom in our test against measurement. So it makes Cu₂O unstable against CuO and Cu, though the real one is stable.", "r²SCAN puts Cu's and Ag's filled d levels too high, so such a compound's gap is typically 0.8 to 1.5 eV too narrow, and can close."], "caution": "Some of these results are doubtful; see the notes after them.", "structure": {"cell": {"a": 5.671, "c": 9.123}, "sites": [["Ag", "3a", 0, 0, 0], ["Cu", "9e", 0.5, 0, 0], ["O", "6c", 0, 0, 0.2457]], "relaxed_in": "r²SCAN", "starting_structure": "a calculated one from the Open Quantum Materials Database"}, "values": {"host_band_gap_eV": 1.95, "p_type_limit_above_valence_band_eV": -0.14, "n_type_limit_below_conduction_band_eV": 0.47, "growth_for_these_limits": "the only one that competing phases leave", "are_only_lower_bounds": true}, "ground_state": {"method": "r²SCAN", "program": "our DFT code", "energy_above_hull_meV_per_atom": 77, "magnetic_order": "none"}, "notes_on_the_results": {"notes": ["Aligned by the mean electrostatic potential, HSE06's valence-band top lies 0.75 eV below r²SCAN's, and its conduction-band bottom 0.30 eV above r²SCAN's, whose gap is 0.91 eV with the supercell's settings. The chemical potentials are bounded by the crystal's competing phases, calculated in our DFT code with r²SCAN at 0 K, and by O₂ at 1000 K and 1 bar, with free energies from CODATA and the NIST-JANAF tables. Any lower form of its own formula is ignored. These energies put the crystal 77 meV per atom above its competing phases of other formulas, so it is taken as level with them, which narrows the chemical potentials' range or fixes them. No growth is in equilibrium with so unstable a crystal. Its own atoms' chemical potentials are on average 0.08 eV higher than those that are used, and one element's may be many times that, which could shift a limit either way.", "p-type limit: −0.14 eV, counted from the valence-band top into the gap, and so inside the band. Only with the Fermi level there would interstitial Ag (+) cost nothing. By HSE06's edges that is too near the edge to tell whether p-type doping is hindered. This is with chemical potentials, counted from the elements at 0 K, of 0.00 eV for Ag, 0.00 eV for Cu and −1.54 eV for O, in equilibrium with elemental Ag, elemental Cu and solid CuO from the Materials Project.", "In that growth, with the Fermi level at the valence-band top, the formation energies, in the order in which the donors would pin it, are 0.14 eV for interstitial Ag (+), 0.34 eV for interstitial Cu (+), 0.44 eV for Ag on O (+), 0.58 eV for Cu on O (+) and 5.12 eV for O on Cu (+). Interstitial Ag (+) has 6 Cu at 2.52 to 2.61 Å and 4 O at 2.82 to 3.05 Å.", "n-type limit: 0.47 eV, counted from the conduction-band bottom into the gap. With the Fermi level there, the Ag vacancy (−) costs nothing. This is in the same growth.", "In that growth, with the Fermi level at the conduction-band bottom, the formation energies, in the order in which the acceptors would pin it, are −0.47 eV for the Ag vacancy (−), −0.02 eV for the Cu vacancy (−), 0.87 eV for O on Ag (3−), 0.62 eV for O on Ag (2−, spin 1/2), 0.86 eV for interstitial O (2−), 0.78 eV for interstitial O (−, spin 1/2), 0.95 eV for O on Ag (−, spin 1), 1.63 eV for Cu on O (−), 2.12 eV for Ag on O (−) and 3.05 eV for O on Cu (−). Where a defect costs more at a greater charge, by these energies it never takes that charge with the Fermi level in the gap. For O on Cu (3−) there is only a rough estimate from PBEsol, by which it would pin the Fermi level later. Around the Ag vacancy (−), its 2 nearest O (at first 2.24 Å away) move about 0.1 Å inwards.", "The O vacancy (2+), the O vacancy (+), O on Ag (+), O on Cu (3+), O on Cu (2+), Ag on O (3+), Ag on O (2+), Cu on O (3+) and Cu on O (2+) are left out, since each doesn't hold that charge here, and takes electrons from the valence band or from distant atoms. Ag on O (3−), Cu on O (3−) and Cu on O (2−) are left out, since each doesn't hold that charge here, and gives electrons to the conduction band or to distant atoms. Whether a defect holds a charge was tested only in PBEsol or r²SCAN, so a state that is left out might be held with the Fermi level between r²SCAN's band edge and HSE06's. The p-type limit lies beyond r²SCAN's own band edge, so such a state could pin the Fermi level sooner. Ag on Cu and Cu on Ag weren't calculated, being neutral at the ions' usual charges. But such an added ion may take another charge, so a limit may be too hopeful. A hole or an electron in a wide orbital that is made of a band's own states is taken to move with that band's edge from r²SCAN to HSE06. The formation energies above include that change, which is 1.49 eV for O on Cu (+) and 0.59 eV for Ag on O (−).", "The remaining notes are on the crystal's structure and ground state.", "The crystal's relaxation moved far from the starting structure."]}, "run_times": {"this_property": ["Our DFT code, r²SCAN single point (6 atoms, 5×5×5 k-mesh): 5 s on 4 vCPUs (Intel Xeon).", "Our DFT code, HSE06 single point with band energies (6 atoms, 175 k-points, bands at 4 k-points): 43 s on 16 vCPUs (AMD EPYC).", "Our DFT code, r²SCAN single point with band energies (6 atoms, 200 k-points, bands at 4 k-points): 5 s on 4 vCPUs (Intel Xeon).", "Our DFT code, r²SCAN DFPT Γ-point phonons, permittivity and Born charges with their ground state (6 atoms, 7×7×7 k-mesh, further k-points of its own for the field's response): 22 s on 16 vCPUs (AMD EPYC).", "pydefect, finite-size charge corrections, 64 runs: 1 to 3 s each on 4 vCPUs (AMD EPYC), summing to 2.1 min.", "Its runs, timed or not, include those on the perfect crystal, and any on an element, but not those behind its hull of competing phases."]}}